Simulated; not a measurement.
{"formula": "InSb2Se4Br", "space_group": "C2/m", "property": "a U for most anions' p and metals' d shells, and the gap", "method": {"name": "ACBN0, starting from the crystal as relaxed in r²SCAN+rVV10", "program": "Octopus 16.4; Quantum ESPRESSO 7.5", "run_in": "PBEsol+U by ACBN0", "as_run": ["Octopus calculated a U, less its J, for each shell below, from its own orbitals and occupations by ACBN0, self-consistently in PBEsol, without spin or spin–orbit coupling and with no atom moved."], "by_quantity": ["band gap: PBEsol with ACBN0's U's"], "in_general": "ACBN0 gives most anions' p shells and most metals' filled or filling d shells a U, from their Hartree–Fock energy, self-consistently in PBEsol without spin–orbit coupling. Its orbitals aren't orthogonalised, which can change gaps by 1 eV. A magnet starts from its ground state's order, and its orbitals' states aren't searched. On 67 crystals, four magnetic, our tests missed measured gaps by 0.5 eV on average, and by up to 2.4. Octopus calculates the U's and the bands, and Quantum ESPRESSO checks the gap with the same U's. Our own scripts read the gaps from them."}, "notes": ["Octopus calculated a U, less its J, for each shell below, from its own orbitals and occupations by ACBN0, self-consistently in PBEsol, without spin or spin–orbit coupling and with no atom moved.", "The band edges were sought on the k-mesh, and at the ground state's own edges and nearest valleys."], "structure": {"cell": {"a": 20.929, "b": 4.005, "c": 12.056, "beta": 118.65}, "sites": [["In", "4i", 0.1636, 0, 0.4394], ["Sb", "4i", 0.2038, 0, 0.0933], ["Sb", "4i", 0.4523, 0, 0.2222], ["Se", "4i", 0.0381, 0, 0.2162], ["Se", "4i", 0.1798, 0, 0.8594], ["Se", "4i", 0.2877, 0, 0.6556], ["Se", "4i", 0.4015, 0, 0.9768], ["Br", "4i", 0.395, 0, 0.4669]], "relaxed_in": "r²SCAN+rVV10", "starting_structure": "a measured one from the Crystallography Open Database"}, "values": {"band_gap_by_ACBN0_in_eV": 1.27, "mean_U_of_the_most_electronegative_anion's_p_shell_by_ACBN0_in_eV": 0.6}, "notes_on_the_results": {"notes": ["Hubbard U: In 4d 16.03, Sb1 4d 18.27, Sb2 4d 18.27, Br 4p 0.62, Se1 4p 2.51, Se2 4p 2.59, Se3 4p 2.49 and Se4 4p 2.47 eV. No other shell gets one. A state counts towards a U by its share on that shell, so the U is smaller, often by half, where the shell's band mixes with another.", "Band gap: those U's give 1.27 eV (Quantum ESPRESSO, which checks it, gives 1.28 eV). It is indirect, and the least direct one is 1.37 eV. In plain PBEsol, on the same structure, the gap is 0.97 eV."]}, "run_times": {"this_calculation": ["Octopus, PBEsol ACBN0 self-consistent DFT+U ground state with a second run without U (16 atoms, 16 k-points, 24×70×64 real-space grid): 2.1 h on 32 vCPUs (Intel Xeon)."]}}